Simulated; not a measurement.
{"formula": "Be2SiO4", "space_group": "R-3", "property": "the elastic constants, and the bulk, shear and Young's moduli", "method": {"name": "small strains, starting from the crystal as relaxed in rev-vdW-DF2", "program": "VASP 6.6.1", "run_in": "rev-vdW-DF2", "as_run": ["VASP strained the relaxed crystal, in rev-vdW-DF2."], "in_general": "The cell is strained slightly along each independent direction, its atoms are relaxed, and the elastic constants are read from the stresses, in the ground state's own method and magnetic order. The moduli are Hill's means for a dense polycrystal at 0 K. They say how a perfect crystal gives at first, and nothing of when it yields or breaks. Our DFT code, VASP or ABINIT gives the forces and stresses, and our own scripts fit the constants to them. Outside our DFT code they also relax the atoms, and they correct VASP's stress for its cutoff."}, "notes": ["VASP strained the relaxed crystal, in rev-vdW-DF2."], "structure": {"cell": {"a": 12.534, "c": 8.292}, "sites": [["Be", "18f", 0.0159, 0.2101, 0.4156], ["Be", "18f", 0.0177, 0.2118, 0.0844], ["Si", "18f", 0.0162, 0.2117, 0.7499], ["O", "18f", 0.0003, 0.6674, 0.5834], ["O", "18f", 0.087, 0.2089, 0.5843], ["O", "18f", 0.088, 0.2095, 0.2498], ["O", "18f", 0.0881, 0.21, 0.9156]], "relaxed_in": "rev-vdW-DF2", "starting_structure": "a measured one from the Crystallography Open Database"}, "values": {"bulk_modulus_in_GPa": 180, "shear_modulus_in_GPa": 96, "Young's_modulus_in_GPa": 244}, "notes_on_the_results": {"notes": ["Elastic constants in GPa (atoms relaxed under strains of about 1%, x along a and y in the plane of a and b): C₁₁ = 311, C₁₂ = 135, C₁₃ = 86.3, C₃₃ = 379, C₄₄ = 84.1, C₁₄ = 0.2, C₁₅ = 0.0.", "A polycrystal, by Hill's mean: bulk modulus 180 GPa, shear modulus 95.6 GPa, Young's modulus 244 GPa, Poisson's ratio 0.27."]}, "run_times": {"this_calculation": ["The learned potential PET-OMat, finite-difference Hessian to precondition DFT's relaxation, 5 runs (42 atoms): 13 to 29 s each on 4 vCPUs (AMD EPYC), summing to 2.0 min.", "VASP, rev-vdW-DF2 relaxation in a fixed cell for the elastic constants, 5 runs (42 atoms, 4×4×4 k-mesh): from 3.0 min (2 steps) to 15 min (3 steps) on 32 vCPUs, summing to 58 min.", "Together these used 31 vCPU-hours."]}}